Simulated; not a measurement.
{"formula": "Th2Se5", "space_group": "Pbcn", "property": "the gap, split-off energies, and Rashba and valley splittings of an insulator", "method": {"name": "a study of the band edges with spin–orbit coupling, starting from the crystal as relaxed in r²SCAN", "program": "dft", "settings": {"functional": "r2SCAN"}, "run_in": "r²SCAN with spin–orbit coupling", "as_run": ["The DFT code calculated the crystal again in r²SCAN with spin–orbit coupling, self-consistently and with no atom moved."], "in_general": "The DFT code finds the band edges self-consistently with spin–orbit coupling, on the ground state's structure. A Rashba or other linear coefficient is half the slope at which the spins' branches part, from where time reversal joins them. In r²SCAN, split-off energies lie typically 5% under the measurements in Carrier and Wei (arXiv:cond-mat/0403409). One giant Rashba splitting matches Sakano's photoemission (arXiv:1205.3005). The gaps are too narrow. The DFT code gives the levels and spins. Our own scripts take their differences and slopes, and take the crystal field out of a split-off energy by Hopfield's model."}, "notes": ["The DFT code calculated the crystal again in r²SCAN with spin–orbit coupling, self-consistently and with no atom moved.", "The crystal has an inversion, which with time reversal keeps every level twofold, so no band's spins are split."], "values": {"band_gap_with_spin–orbit_coupling_in_r²SCAN_in_eV": 1.04, "split-off_energy_of_the_valence_edge_in_r²SCAN_in_eV": null, "spin_splitting_at_the_valence_edge_in_r²SCAN_in_meV": 0, "linear_coefficient_of_the_valence_edge's_spin_splitting_in_r²SCAN_in_eV_Å": 0, "share_of_Rashba's_pattern_in_the_valence_edge's_spins_in_r²SCAN_in_%": 0, "share_of_the_valence_edge's_spins_on_one_axis_in_r²SCAN_in_%": null, "overall_share_of_the_valence_edge's_spins_on_one_axis_in_r²SCAN_in_%": null, "split-off_energy_of_the_conduction_edge_in_r²SCAN_in_eV": null, "spin_splitting_at_the_conduction_edge_in_r²SCAN_in_meV": 0, "linear_coefficient_of_the_conduction_edge's_spin_splitting_in_r²SCAN_in_eV_Å": 0, "share_of_Rashba's_pattern_in_the_conduction_edge's_spins_in_r²SCAN_in_%": 0, "share_of_the_conduction_edge's_spins_on_one_axis_in_r²SCAN_in_%": null, "overall_share_of_the_conduction_edge's_spins_on_one_axis_in_r²SCAN_in_%": null, "valley_splitting_of_the_valence_edge_in_r²SCAN_in_meV": 0}, "structure": {"cell": {"a": 8.029, "b": 10.722, "c": 8.041}, "sites": [["Th", "8d", 0.262, 0.1471, -0.0129], ["Se", "4c", 0, 0.7496, 0.25], ["Se", "8d", 0.11, 0.1021, 0.3596], ["Se", "8d", 0.1325, 0.3927, 0.1162]], "relaxed_in": "r²SCAN", "starting_structure": "a measured one from the Crystallography Open Database"}, "notes_on_the_results": {"notes": ["Band gap with the coupling: 1.04 eV, indirect, from the zone-boundary point k = (0.5, 0.5, 0) to a point near k = (0.5, 0.08, 0), against 1.04 eV without it. At the valence edge's k-point the direct gap is only 35 meV wider. Here k is in the reciprocal axes of the conventional cell.", "Without the coupling, neither edge is a threefold level that lies clear of the other bands, so no split-off energy is given."]}, "run_times": {"this_calculation": ["r²SCAN+SOC single point with band energies (28 atoms, 3×3×3 k-mesh, with a search for the band edges over many further k-points): 3.2 min on 16 vCPUs (AMD EPYC)."]}}